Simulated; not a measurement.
{"series": "ZrO2 with 2 X on cation sites, in a cell of 32 formula units, as a (111) film at +2% strain", "what_changes": "the element X", "about": "These values are gathered from the members' own records, and the series may have further members that aren't given here. A pair of members is compared in the methods that have both. The methods disagree on it if two put it in opposite orders, each by more than any stated margin, and it's otherwise too close to tell if one is within that margin. Signs are counted likewise. A percentage is null where the mean size is within the margin. Agreement between methods doesn't show that they're right.", "quantities": [{"quantity": "the monoclinic (P2₁/c) phase's energy over that of the polar phase in the film's named orientation, in meV per formula unit"}, {"quantity": "the tetragonal (P4₂/nmc) phase's energy over that of the polar phase in the film's named orientation, in meV per formula unit"}, {"quantity": "the best-oriented polar phase's energy over that of the polar phase in the film's named orientation, in meV per formula unit"}, {"quantity": "the polar phase's gap, in eV", "methods_and_checks": ["DFT, from structures that the learned potential PET-MAD proposed. Each semilocal functional has its own relaxations, and any other method is a single point on those of r²SCAN+rVV10. A film is a bulk cell, strained from its own composition's stress-free polar phase. The gap counts a defect's level. The nearest checks against measurements follow. The HSE06 gap, against a film of Hf0.5Zr0.5O2: 6% too high on 1 value (mark 10%). This met our marks."], "agreement": {"margin": 0.03, "all methods": {"on_each_pair's_order": {"agree": 6, "disagree": 0}}}}, {"quantity": "the barrier to uniform reversal by the tetragonal structure, in meV per formula unit"}, {"quantity": "the barrier to uniform reversal across the cation planes, in meV per formula unit"}, {"quantity": "the barrier on the lowest free path found, in meV per formula unit"}, {"quantity": "the polarisation that reverses by the tetragonal structure, in μC/cm²", "methods_and_checks": ["DFT, from structures that the learned potential PET-MAD proposed. Each semilocal functional has its own relaxations, and any other method is a single point on those of r²SCAN+rVV10. A film is a bulk cell, strained from its own composition's stress-free polar phase. The nearest checks against measurements follow, for r²SCAN+rVV10. The polarisation by the tetragonal route, against spontaneous ones inferred from Y-doped HfO2 films: 12% off on 3 values (mark 20%). This met our marks. That polarisation, against √3 times the remanent one of (111) HfO2 films with Ce, Y or Zr: 2.1 times as large on 5 values (mark 20%); the changes are 46% off; 2 of 2 go the right way. This missed our marks. A remanent value counts only the part of a film that is polar and switches."]}, {"quantity": "the polarisation that reverses across the cation planes, in μC/cm²", "methods_and_checks": ["DFT, from structures that the learned potential PET-MAD proposed. Each semilocal functional has its own relaxations, and any other method is a single point on those of r²SCAN+rVV10. A film is a bulk cell, strained from its own composition's stress-free polar phase. The nearest checks against measurements follow, for r²SCAN+rVV10. The polarisation by the tetragonal route, against spontaneous ones inferred from Y-doped HfO2 films: 12% off on 3 values (mark 20%). This met our marks. That polarisation, against √3 times the remanent one of (111) HfO2 films with Ce, Y or Zr: 2.1 times as large on 5 values (mark 20%); the changes are 46% off; 2 of 2 go the right way. This missed our marks. A remanent value counts only the part of a film that is polar and switches."]}]}